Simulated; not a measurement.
{"formula": "SrIr2Zn", "space_group": "R-3m", "property": "optical response and colour of a metal", "method": {"name": "r²SCAN", "program": "dft", "known_error": "In our tests on 21 metals, its reflectance near 633 nm missed the measured one by 4 percentage points in the median, but by 19 to 28 in copper, TiN and AuAl₂, and in an earlier test by 38 in VN."}, "notes": ["The spectrum is that of independent particles, without local fields or spin–orbit coupling. The free electrons' damping isn't calculated, but taken as 0.1 eV. The transitions between bands are smeared by 0.1 eV, and their lifetimes, which would smooth peaks and dips, are left out.", "A reflectance is a flat surface's at normal incidence, and the colour is that of its mirror reflection in daylight. They and ε are means over polarisations. The film is free-standing and has that mean ε, and the sunlight is AM1.5G. The sphere is far smaller than the wavelength, and a value for a range is a mean over photon energy. The dip is the lowest clear local minimum from 390 to 750 nm, and its place is only rough.", "These are the figures of the magnetic order that is given, and can change much with that order. The plasma energy and colour can be far off if the moments are false.", "The lowest plasmon is taken as the first energy at which ε₁ rises through zero with an ε₂ under 2, or under 5 if that zero is sharp. The strongest peak of energy loss can lie far higher."], "caution": "The crystal's structure or ground state is in some doubt; see the notes after the results.", "values": {"unscreened_plasma_energy_of_free_electrons_eV": 2.84, "least_unscreened_plasma_energy_over_polarisations_eV": 1.08, "polarisation_of_plasmon_and_onset": "across c", "lowest_plasmon_eV": 6.7, "interband_onset_eV": null, "reflectance_percent": {"450 nm": 41, "550 nm": 40, "633 nm": 47, "650 nm": 47}, "permittivity_at_633_nm": {"ε1": 1.9, "ε2": 9.9}, "dip_in_reflectance": {"wavelength_nm": 500, "reflectance_percent": 38}, "interband_ε2": {"0.5 eV": 70, "0.75 eV": 66, "1 eV": 38, "1.25 eV": 17, "1.5 eV": 9.5, "2 eV": 9.9, "3 eV": 9.8, "5 eV": 5.7}, "colour_CIELAB": {"L*": 71, "a*": 6, "b*": 1, "C*": 6}, "sunlight_absorbed_by_an_opaque_piece_percent": 48, "daylight_through_a_10_nm_film_percent": 42, "width_of_hyperbolic_range_eV": 0.51, "absorption_of_a_small_sphere_in_water_um2_per_um3": {"400 to 700 nm": 19, "700 to 1350 nm": 4.5}, "mean_interband_ε2_from_800_to_2500_nm": 39}, "structure": {"cell": {"a": 4.414, "c": 16.207}, "sites": [["Sr", "3a", 0, 0, 0], ["Ir", "6c", 0, 0, 0.1778], ["Zn", "3b", 0, 0, 0.5]], "relaxed_in": "r²SCAN", "starting_structure": "a calculated one from the Alexandria database"}, "ground_state": {"method": "r²SCAN", "program": "dft", "energy_above_hull_meV_per_atom": 66, "magnetic_order": "ferromagnetic", "kind_of_order_is_decided_in_this_method": false}, "notes_on_the_results": {"notes": ["The free electrons' plasma energy is 2.84 eV (3.4 across c and 1.1 along c). The plasmon is given for light polarised across c, where the crystal conducts best. That polarisation's ε₁ first rises through zero at 0.31 eV, but with an ε₂ of 49 that is too damped to count as a plasmon. The lowest zero that is sharp, or has little loss, is the plasmon at 6.70 eV. By axis, the lowest plasmons are: 6.70 eV (a zero at 0.31 eV is too damped) across c and none under 8 eV (a zero at 0.29 eV is too damped) along c.", "Up to 8 eV, the mean ε₂ of the transitions between bands has local peaks of 72 at 0.6 eV, 11 at 2.8 eV and 12 at 4.3 eV. For light polarised across c, the ε₂ of the transitions between bands is already over 1 at 0.3 eV, the lowest energy that is looked at, so no onset is given. A clear window, in which it stays under 1 just above the plasmon, is looked for only where the plasmon lies under 5 eV.", "At 633 nm, by axis, ε is −3.5 + 10i across c and 13 + 9.4i along c. Depending on the polarisation, it reflects 51% across c and 38% along c, a contrast of 13 points.", "Between 0.5 and 5 eV, a small sphere of it in water absorbs with its most prominent peak at 3.56 eV, where its cross-section for each volume is 32 μm² per μm³ and ε is 0.74 + 7.4i for the polarisation that absorbs most. By 5 eV that cross-section has risen further, to 84. The sphere's plasmon needs ε₁ near −3.5 and a small ε₂.", "From 1.14 eV to 1.65 eV the crystal is hyperbolic: ε₁ is negative for one polarisation and positive for another, and in both larger in size than ε₂. The loss matters least at 1.44 eV, where ε is −19 + 14i across c and 14 + 3.6i along c. Its lower end is set by the negative ε₁, and just beyond it ε is −35 + 35i across c. Its upper end is set by the negative ε₁, and just beyond it ε is −9.5 + 9.8i across c.", "The remaining notes are on the crystal's structure and ground state.", "The magnetic order is undecided, since the lowest states are too close to rank with confidence. DFT often gives a metal weak moments that the real one lacks, so this one's may not be real."]}, "run_times": {"this_property": ["r²SCAN single point with independent-particle optics (4 atoms, 2,560 k-points, 71 bands, k·p interpolation between the k-points, spin-polarised): 44 s on 16 vCPUs (AMD EPYC)."]}}